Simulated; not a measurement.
{"formula": "AgZn4Al5", "space_group": "C2/m", "property": "relaxed structure and formation energy", "method": {"name": "r²SCAN", "program": "dft", "known_error": "On alloys and other crystals with few anions or none in our tests, it missed measured formation enthalpies by 0.05 eV per atom and volumes by 1.5% on average. Its competing phases and elements may have used any of our builds. Put on one zero, their energies agreed within 0.13 meV per atom in nine of ten, but about one magnetic run in fifty ended in another state."}, "notes": ["A learned potential took the relaxation's first steps, and DFT finished it. No distortion of lower symmetry was looked for, except any that an order of spins or orbitals brings, so the crystal may be unstable against one.", "The hull is built from a list of measured and predicted phases of these elements, in the same method. Most of those were relaxed by a learned potential and then loosely by DFT, which in a few left the potential's cell as it was.", "In our tests the cohesive energies of 22 transition metals missed by 0.4 eV per atom on average, and a compound carries its elements' errors in proportion.", "The states at the Fermi level are averaged over about 0.1 eV.", "A label such as Zn1 counts that element's sites, in the structure's order.", "The formation energy is relative to fcc Ag, hcp Zn and fcc Al.", "Our list of phases has no other structure of this formula, so none was compared."], "structure": {"cell": {"a": 8.839, "b": 3.974, "c": 8.886, "beta": 90.31}, "sites": [["Ag", "2a", 0, 0, 0], ["Zn", "4i", 0.1992, 0, 0.5988], ["Zn", "4i", 0.4013, 0, 0.2054], ["Al", "2d", 0, 0.5, 0.5], ["Al", "4i", 0.1031, 0, 0.3019], ["Al", "4i", 0.2969, 0, 0.8975]], "relaxed_in": "r²SCAN", "before_relaxation": {"source": "a calculated one from the Alexandria database", "space_group": "C2/m", "cell": {"a": 9.089, "b": 4.004, "c": 8.92, "beta": 91.91}, "sites": [["Ag", "2a", 0, 0, 0], ["Zn", "4i", 0.2004, 0, 0.5997], ["Zn", "4i", 0.4015, 0, 0.2035], ["Al", "2d", 0, 0.5, 0.5], ["Al", "4i", 0.1028, 0, 0.3001], ["Al", "4i", 0.2961, 0, 0.899]]}}, "values": {"formation_energy_eV_per_atom": 0.046, "energy_above_hull_meV_per_atom": 63, "cohesive_energy_eV_per_atom": 2.63, "band_gap_eV": 0.0, "states_at_fermi_level_per_eV_per_atom": 0.31, "unenhanced_sommerfeld_coefficient_mJ_per_K2_per_mol_of_atoms": 0.73, "density_g_per_cm3": 5.37, "volume_Å3_per_atom": 15.61, "magnetic_order": "none", "dimensions_of_bonding": 3, "is_polar": false, "nearest_neighbours_Å": {"Zn–Al": 2.75, "Ag–Al": 2.78}, "neighbours": {"Ag": "8 Al (2 at 2.78 and 6 at 2.83 Å) and 4 Zn at 2.84 Å [cuboctahedron]", "Zn1": "8 Al at 2.77 to 2.82 Å and 4 Zn (2 at 2.79 and 2 at 2.80 Å) [cuboctahedron]", "Zn2": "8 Al at 2.75 to 2.88 Å, 2 Zn at 2.79 Å and 2 Ag at 2.84 Å [cuboctahedron]", "Al1": "8 Zn (2 at 2.75, 4 at 2.79 and 2 at 2.80 Å) and 4 Al at 2.81 Å [cuboctahedron]", "Al2": "7 Zn at 2.77 to 2.82 Å, 4 Al at 2.81 Å and 1 Ag at 2.83 Å [cuboctahedron]", "Al3": "3 Ag (1 at 2.78 and 2 at 2.83 Å), 5 Zn at 2.79 to 2.88 Å and 4 Al (2 at 2.81 and 2 at 2.82 Å) [cuboctahedron]"}, "shortest_distances_of_other_pairs_Å": {"Ag–Ag": 3.97}, "lowest_mixture_of_other_formulas": [{"formula": "Al", "share_of_atoms": 0.5}, {"formula": "AgZn5", "space_group": "P-62m", "share_of_atoms": 0.4, "formation_energy_eV_per_atom": -0.032, "structure_is_from": "OQMD"}, {"formula": "AgZn2", "space_group": "Fd-3m", "share_of_atoms": 0.1, "formation_energy_eV_per_atom": -0.048, "structure_is_by_analogy": true}], "energy_above_that_mixture_meV_per_atom": 63}, "notes_on_the_results": {"notes": ["No lower state came from starting with parallel spins."]}, "run_times": {"relaxation_and_ground_state": ["The learned potential PET-MAD, first guess at the structure, which DFT may not use (10 atoms): 12 s on 4 vCPUs (AMD EPYC).", "r²SCAN single point, 2 runs (10 atoms): 8 s (192 k-points, light settings) and 12 s (72 k-points, spin-polarised) on 4 vCPUs (AMD EPYC).", "r²SCAN single point, 3 runs (10 atoms): from 5 s (192 k-points, spin-polarised, light settings) to 13 s (648 k-points) on 16 vCPUs (AMD EPYC), summing to 25 s.", "r²SCAN relaxation, 2 runs (10 atoms): 12 s (288 k-points, 6 steps) and 17 s (648 k-points, 5 steps) on 16 vCPUs.", "r²SCAN single point with band energies (10 atoms, 320 k-points, bands at 390 k-points): 11 s on 16 vCPUs (AMD EPYC).", "Together these used 19 vCPU-minutes."]}}